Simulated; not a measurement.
{"formula": "Li2VO2F2", "space_group": "Cm", "property": "Bader charges", "method": {"name": "r²SCAN+U (U = 1 eV on V), with Bader's analysis of the density", "program": "our DFT code", "known_error": "In our tests on over 100 crystals, our DFT code's and VASP's mean charges of an element differed by 0.01 e in the median, and by about 0.3 e at most, in perchlorates, where our DFT code's match a calculation with all the electrons."}, "notes": ["Sites are numbered by element in the order of the structure's list, and are given only where an element's atoms differ by 0.05 e or more.", "A Bader charge is not an oxidation state: in a salt it's usually smaller, and in an alloy it also counts how the atoms share the space.", "Our own script averages the atoms' charges, and gives any maximum of the density on a bond between two like atoms of a non-metal or metalloid to those atoms.", "The remaining notes are on the crystal's structure and ground state.", "In our tests on oxides, the gap in r²SCAN with a U missed measured ones by 0.5 eV on average, and was about as often too wide as too narrow.", "r²SCAN+U can choose the wrong magnetic order, or give one to a crystal that really has none.", "With a U, an order of the d orbitals can distort a crystal far more than it really does."], "caution": "The crystal's structure or ground state is in some doubt; see the notes after the results.", "structure": {"cell": {"a": 9.983, "b": 5.735, "c": 5.831, "beta": 124.45}, "sites": [["Li", "2a", 0, 0, 0], ["Li", "2a", 0.3594, 0, 0.5981], ["Li", "4b", 0.1178, 0.2387, 0.5962], ["V", "2a", 0.3685, 0, 0.1143], ["V", "2a", 0.7399, 0, 0.2216], ["O", "2a", 0.6157, 0, 0.3401], ["O", "2a", 0.6261, 0, 0.8791], ["O", "4b", 0.364, 0.2477, 0.3365], ["F", "2a", 0.1267, 0, 0.8531], ["F", "2a", 0.1286, 0, 0.3827], ["F", "4b", 0.3636, 0.2296, 0.859]], "relaxed_in": "r²SCAN+U (U = 1 eV on V)", "starting_structure": "a calculated one from the Materials Project"}, "values": {"mean_charges_e": {"Li": 0.91, "V": 2.17, "O": -1.14, "F": -0.85}, "charges_of_unlike_sites_e": {"V1": 2.05, "V2": 2.29, "O1": -1.16, "O2": -1.03, "O3": -1.19, "F1": -0.84, "F2": -0.91, "F3": -0.83}, "mean_basin_volumes_Å3": {"Li": 2.9, "V": 7.6, "O": 14.2, "F": 13.5}}, "ground_state": {"method": "r²SCAN+U", "program": "our DFT code", "energy_above_hull_meV_per_atom": 31, "magnetic_order": "ferromagnetic", "kind_of_order_is_decided_in_this_method": false}, "notes_on_the_results": {"notes": ["The remaining notes are on the crystal's structure and ground state.", "The crystal's structure is within 0.1 Å of space group R3m.", "The crystal's relaxation began in space group R3m with 14 atoms in the primitive cell, and didn't keep that symmetry.", "Learned potentials relaxed some other structures of this formula and put them higher, and DFT didn't calculate them, so one may still be lower.", "The magnetic order is undecided, since the lowest states are too close to rank with confidence.", "The gap depends on the order: in r²SCAN+U and on the same k-points, another state, with opposed spins and no net moment, has a gap that is 0.09 eV wider."]}, "run_times": {"this_property": ["Our DFT code, r²SCAN+U single point with Bader charges (14 atoms, 320 k-points, spin-polarised): 35 s on 16 vCPUs (Intel Xeon)."]}}